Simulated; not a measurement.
{"formula": "Yb2CdSb2", "space_group": "Cmc2_1", "property": "Mössbauer parameters", "of": {"nucleus": "121Sb"}, "method": {"name": "r²SCAN+rVV10", "program": "dft", "known_error": "In our tests its isomer shifts missed 16 measured ones by 0.5 mm/s on average, and its quadrupole couplings missed 83 measured ones of various elements, three of them Sb's, by 10% in the median."}, "notes": ["The parameters are for atoms at rest. Velocities are for the γ ray of 37.13 keV. The coupling is eQVzz, for the ground level's tabulated quadrupole moment Q of −543 mb (Stone, IAEA, INDC(NDS)-0833, 2021). A site's number counts its element's sites in the structure's order.", "The isomer shift is against InSb, from the density at the nucleus by a straight line that is fitted to the measured shifts of 16 sites. In our tests that line put InSb itself at +0.47 mm/s, and not at zero. How well it ranks similar crystals hasn't been tested.", "Spin–orbit coupling is left out, which can move the gradients at and beside Yb and Sb. In our tests it moved some heavy elements' by next to nothing, and Bi's in Bi₂Se₃ by over half.", "The remaining notes are on the crystal's structure and ground state.", "r²SCAN binds trivalent Yb too weakly, by about 0.6 eV for each Yb atom beyond its usual error, and divalent YbCl₂ by 0.4, in our tests against measurement."], "caution": "The crystal's structure or ground state is in some doubt; see the notes after the results.", "values": {"sites": {"Sb1": {"isomer_shift_mm_per_s": 1.12, "quadrupole_coupling_mm_per_s": 7.22, "Vzz_1e21_V_per_m2": -16.5, "asymmetry": 0.15, "Vzz_axis": "at 82° to its shortest bond (to Cd)"}, "Sb2": {"isomer_shift_mm_per_s": 1.16, "quadrupole_coupling_mm_per_s": -6.2, "Vzz_1e21_V_per_m2": 14.1, "asymmetry": 0.51, "Vzz_axis": "at 46° to its shortest bond (to Cd)"}}, "mean_isomer_shift_mm_per_s": 1.14}, "structure": {"cell": {"a": 4.615, "b": 17.19, "c": 6.99}, "sites": [["Yb", "4a", 0, 0.019, 0], ["Yb", "4a", 0, 0.1954, 0.3054], ["Cd", "4a", 0, 0.3988, 0.179], ["Sb", "4a", 0, 0.1812, 0.8014], ["Sb", "4a", 0, 0.4313, 0.7736]], "relaxed_in": "r²SCAN+rVV10", "starting_structure": "a calculated one from the Materials Project"}, "ground_state": {"method": "r²SCAN+rVV10", "program": "dft", "energy_above_hull_meV_per_atom": 16, "magnetic_order": "none"}, "notes_on_the_results": {"notes": ["By Löwdin's projections, Sb1's valence shell holds 1.48 s and 4.03 p electrons, of which the p orbital along the axis of Vzz holds 1.41 electrons, and the two across it 1.31 each on average; Sb2's valence shell holds 1.41 s and 3.90 p electrons, of which the p orbital along the axis of Vzz holds 1.26 electrons, and the two across it 1.32 each on average. These counts move charge from anions to cations, so they compare only between sites with like neighbours, and to about 0.03 electron. In our tests an imbalance of under 0.2 electron followed the gradient poorly. In a few test crystals an s electron was worth about −19 mm/s of shift, and a p electron +1.", "The remaining notes are on the crystal's structure and ground state.", "r²SCAN puts ytterbium's filled 4f states too high, which often closes a gap. In that functional the crystal's electrons nearly fill whole bands, so the real one may well be a semiconductor.", "Spin–orbit coupling takes the ground state's density of states at the Fermi level from 0.25 to 3.37 per eV per atom. So large a change may come from a sharp peak, and is then unreliable."]}, "run_times": {"this_property": ["r²SCAN+rVV10 single point with electric field gradients, 2 runs (10 atoms): 62 s (756 k-points) and 1.8 min (1,512 k-points) on 16 vCPUs (AMD EPYC).", "r²SCAN+rVV10 single point (10 atoms, 360 k-points): 54 s on 16 vCPUs (AMD EPYC).", "Together these used 60 vCPU-minutes."]}}